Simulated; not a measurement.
{"formula": "LiMnBO3", "space_group": "P-6", "property": "phonon spectrum", "method": {"name": "harmonic phonons by finite displacements in r²SCAN+U", "program": "The DFT code for the forces and phonopy 4.13 for the interpolation, with our own scripts for the force constants and sums", "known_error": "In our tests of r²SCAN on magnetic insulators, mostly with a U, the highest optical frequency at Γ, without any longitudinal shift, was typically 1% from the measured one and at worst 35% (17 crystals), and the entropy, which lacks the spins' part, up to 22% too low (4)."}, "notes": ["The force constants are from frozen waves at 10 distinct wavevectors, on a superlattice that is at least 12 Å across.", "Its magnetic state has less symmetry than its space group, as has any distortion that comes with it, which can split modes, and where it makes two kinds of one named point, the softer is listed.", "The LO–TO splitting is from Born charges and ε∞ found by perturbation theory with PBEsol+U, on the crystal as relaxed in PBEsol+U, with a U of 3.9 eV on Mn, so the longitudinal modes and the highest frequency are less sure than the rest.", "The optical frequencies at Γ are without the shift of the longitudinal modes.", "The sums over the modes are given whether or not the crystal survives to each temperature, and leave out anharmonicity, thermal expansion and the spins' part.", "An instability between the calculated wavevectors could be missed, as could a weak one to a uniform strain.", "The Debye temperature is that of a Debye spectrum with the same mean frequency, and can lie far from the usual one, which rests on the sound waves.", "The dispersion's lines are in the reciprocal axes of the conventional cell, and run from Γ up to the wave that doubles the primitive cell. A point with * is interpolated, which is least sure for the lowest branches, and can make a real mode imaginary. At ζ = 0 the longitudinal modes have their shift for that direction. The moments make some equivalent directions unlike. Each line is only one of those, and its indices don't say which.", "The remaining notes are on the crystal's structure and ground state.", "In our tests on oxides of divalent Mn or Ni, the gap in r²SCAN with a U was mostly too narrow, by up to 1.8 eV.", "r²SCAN+U can choose the wrong magnetic order, or give one to a crystal that really has none."], "values": {"has_imaginary_modes": false, "highest_frequency_cm-1": 1369, "optical_frequencies_at_gamma_cm-1": [67, 68, 96, 137, 139, 139, 152, 156, 156, 170, 192, 192, 262, 262, 272, 277, 277, 279, 279, 299, 313, 313, 349, 376, 397, 401, 401, 446, 446, 468, 468, 479, 494, 610, 610, 627, 627, 644, 644, 714, 715, 720, 921, 932, 950, 1232, 1233, 1289, 1289, 1341, 1342], "highest_longitudinal_frequency_at_gamma_cm-1": 1367, "frequencies_at_zone_boundary_cm-1": {"M": [37, 50, 60, 92, 98, 128, 136, 140, 142, 155, 157, 159, 176, 186, 188, 254, 258, 264, 270, 274, 278, 278, 295, 309, 325, 357, 376, 397, 400, 401, 449, 460, 468, 472, 509, 511, 609, 620, 628, 637, 645, 654, 714, 715, 720, 925, 928, 948, 1252, 1254, 1268, 1349, 1361, 1369], "L": [113, 114, 131, 139, 145, 158, 164, 183, 189, 205, 224, 231, 277, 280, 284, 292, 302, 321, 324, 326, 332, 339, 352, 357, 367, 374, 388, 436, 440, 450, 451, 452, 454, 459, 462, 487, 594, 601, 615, 622, 622, 622, 766, 777, 779, 914, 918, 936, 1218, 1225, 1232, 1233, 1244, 1248], "A": [127, 131, 131, 146, 146, 147, 174, 174, 195, 214, 214, 246, 277, 277, 277, 280, 280, 314, 335, 335, 338, 338, 340, 357, 359, 382, 382, 442, 442, 453, 453, 456, 456, 457, 461, 486, 597, 597, 618, 618, 622, 622, 766, 778, 780, 914, 918, 937, 1218, 1218, 1232, 1233, 1249, 1249]}, "dispersion_cm-1": {"(ζ, 0, 0)": {"ζ = 0": [0, 0, 0, 68, 68, 96, 137, 139, 139, 152, 156, 156, 170, 192, 192, 262, 272, 276, 277, 277, 279, 299, 308, 313, 314, 349, 376, 397, 401, 401, 446, 448, 468, 479, 494, 539, 610, 611, 627, 631, 644, 646, 714, 715, 720, 921, 932, 950, 1233, 1288, 1289, 1334, 1341, 1367], "ζ = 1/4*": [20, 46, 62, 64, 90, 107, 135, 137, 141, 152, 156, 158, 173, 190, 190, 259, 267, 271, 276, 277, 278, 283, 302, 309, 320, 355, 377, 397, 400, 401, 447, 451, 468, 479, 495, 530, 610, 615, 627, 634, 646, 649, 714, 715, 720, 923, 930, 949, 1238, 1273, 1278, 1343, 1352, 1368], "ζ = 1/2": [37, 50, 60, 92, 98, 128, 136, 140, 142, 155, 157, 159, 176, 186, 188, 254, 258, 264, 270, 274, 278, 278, 295, 309, 325, 357, 376, 397, 400, 401, 449, 460, 468, 472, 509, 511, 609, 620, 628, 637, 645, 654, 714, 715, 720, 925, 928, 948, 1252, 1254, 1268, 1349, 1361, 1369]}, "(ζ, ζ, 0)": {"ζ = 0": [0, 0, 0, 68, 68, 96, 137, 139, 139, 152, 156, 156, 170, 192, 192, 262, 272, 276, 277, 277, 279, 299, 308, 313, 314, 349, 376, 397, 401, 401, 446, 448, 468, 479, 494, 539, 610, 611, 627, 631, 644, 646, 714, 715, 720, 921, 932, 950, 1233, 1288, 1289, 1334, 1341, 1367], "ζ = 1/3*": [42, 47, 58, 105, 107, 109, 136, 142, 146, 157, 161, 163, 178, 185, 187, 256, 257, 258, 270, 275, 278, 278, 288, 302, 328, 361, 376, 397, 400, 401, 456, 457, 471, 488, 495, 501, 607, 618, 624, 644, 651, 653, 715, 715, 720, 926, 927, 948, 1254, 1257, 1261, 1350, 1364, 1367], "ζ = 1/2": [37, 50, 60, 92, 98, 128, 136, 140, 142, 155, 157, 159, 176, 186, 188, 254, 258, 264, 270, 274, 278, 278, 295, 309, 325, 357, 376, 397, 400, 401, 449, 460, 468, 472, 509, 511, 609, 620, 628, 637, 645, 654, 714, 715, 720, 925, 928, 948, 1252, 1254, 1268, 1349, 1361, 1369]}, "(0, 0, ζ)": {"ζ = 0": [0, 0, 0, 68, 68, 96, 137, 139, 139, 155, 156, 156, 170, 192, 192, 262, 262, 277, 277, 279, 279, 299, 313, 313, 326, 349, 376, 401, 401, 446, 446, 468, 468, 469, 479, 494, 610, 610, 627, 627, 644, 644, 714, 718, 759, 921, 932, 950, 1232, 1233, 1289, 1289, 1341, 1342], "ζ = 1/4*": [72, 72, 102, 134, 145, 146, 163, 165, 165, 228, 229, 232, 248, 256, 256, 265, 266, 278, 289, 290, 301, 302, 335, 341, 341, 348, 366, 433, 433, 445, 445, 459, 460, 463, 470, 484, 603, 604, 621, 622, 634, 634, 745, 751, 771, 918, 924, 943, 1222, 1223, 1261, 1261, 1289, 1289], "ζ = 1/2": [127, 131, 131, 146, 146, 147, 174, 174, 195, 214, 214, 246, 277, 277, 277, 280, 280, 314, 335, 335, 338, 338, 340, 357, 359, 382, 382, 442, 442, 453, 453, 456, 456, 457, 461, 486, 597, 597, 618, 618, 622, 622, 766, 778, 780, 914, 918, 937, 1218, 1218, 1232, 1233, 1249, 1249]}}, "density_of_states": {"bin_width_cm-1": 100, "percent_of_modes": [3, 16, 18, 13, 16, 1, 10, 6, 0, 6, 0, 0, 9, 2]}, "mean_frequency_cm-1": 495, "mean_frequency_by_element_cm-1": {"Li": 432, "Mn": 192, "B": 895, "O": 483}, "debye_temperature_of_the_mean_frequency_K": 949, "widest_gap_cm-1": 267, "branch_groups": [{"branches": 27, "range_cm-1": [0, 388], "kinetic_energy_percent": {"O": 56, "Mn": 33}}, {"branches": 9, "range_cm-1": [397, 539], "kinetic_energy_percent": {"Li": 82, "O": 15}}, {"branches": 6, "range_cm-1": [592, 654], "kinetic_energy_percent": {"O": 88}}, {"branches": 3, "range_cm-1": [714, 780], "kinetic_energy_percent": {"B": 77, "O": 23}}, {"branches": 3, "range_cm-1": [914, 950], "kinetic_energy_percent": {"O": 99}}, {"branches": 6, "range_cm-1": [1217, 1369], "kinetic_energy_percent": {"B": 74, "O": 26}}], "zero_point_energy_meV_per_atom": 92.0, "vibrational_free_energy_meV_per_atom": {"50 K": 92, "100 K": 91, "200 K": 84, "298 K": 71, "600 K": 1, "1000 K": -145}, "vibrational_entropy_J_per_K_mol_atoms": {"50 K": 0.8, "100 K": 3.3, "200 K": 9.7, "298 K": 15.4, "600 K": 28.9, "1000 K": 40.4}, "isochoric_heat_capacity_J_per_K_mol_atoms": {"50 K": 1.9, "100 K": 6.0, "200 K": 12.5, "298 K": 16.4, "600 K": 21.5, "1000 K": 23.5}, "isochoric_specific_heat_at_298_K_J_per_g_K": 0.815, "mean_on_site_force_constant_N_per_m": {"Li": 80, "Mn": 153, "B": 613, "O": 310}, "rms_displacement_along_one_axis_at_298_K_Å": {"Li": 0.106, "Mn": 0.09, "B": 0.079, "O": 0.094}, "rms_displacement_along_one_axis_at_0_K_Å": {"Li": 0.079, "Mn": 0.045, "B": 0.053, "O": 0.058}, "rms_displacement_by_axis_at_298_K_Å": {"Li": {"c": 0.117, "perpendicular to c": 0.101}, "Mn": {"c": 0.094, "perpendicular to c": 0.087}, "B": {"c": 0.085, "perpendicular to c": 0.076}, "O": {"c": 0.113, "perpendicular to c": 0.083}}}, "structure": {"cell": {"a": 8.17, "c": 3.132}, "sites": [["Li", "3j", 0.3666, 0.049, 0], ["Mn", "3k", 0.0369, 0.6927, 0.5], ["B", "1a", 0, 0, 0], ["B", "1c", "1/3", "2/3", 0], ["B", "1f", "2/3", "1/3", 0.5], ["O", "3j", 0.0894, 0.8949, 0], ["O", "3j", 0.1388, 0.5833, 0], ["O", "3k", 0.4724, 0.2165, 0.5]], "relaxed_in": "r²SCAN+U (U = 1.7 eV on Mn)", "starting_structure": "a measured one from the Crystallography Open Database"}, "ground_state": {"method": "r²SCAN+U", "program": "dft", "energy_above_hull_meV_per_atom": 0, "magnetic_order": "antiferromagnetic"}, "notes_on_the_results": {"notes": ["The zone's boundary is listed only where a wave doubles the cell. The softest mode there has 50% of its kinetic energy on Mn and 43% on O, and moves the atoms mostly along c. O moves furthest.", "The forces are those of its calculated antiferromagnetic order at 0 K."]}, "run_times": {"this_property": ["r²SCAN+U single point, 405 runs (spin-polarised): from 29 s (36 atoms, 64 k-points) to 1.9 min (72 atoms, 32 k-points) on 16 vCPUs, summing to 7.0 h.", "PBEsol+U single point, 2 runs (36 atoms, spin-polarised): 14 s (36 k-points) and 23 s (120 k-points) on 16 vCPUs (AMD EPYC).", "PBEsol+U relaxation (36 atoms, 36 k-points, spin-polarised, 5 steps): 16 s on 16 vCPUs (AMD EPYC).", "PBEsol+U single point with band energies, 2 runs (36 atoms, 120 k-points, spin-polarised): 40 s (bands at 15 k-points) and 68 s (bands at 74 k-points) on 16 vCPUs (AMD EPYC).", "PBEsol+U DFPT permittivity and Born charges with their ground state (36 atoms, 50 k-points, further k-points of its own for the field's response, spin-polarised): 2.3 min on 16 vCPUs (AMD EPYC).", "phonopy, phonon spectrum and thermal properties from given force constants (18 atoms): 17 s on 4 vCPUs (Intel Xeon).", "phonopy, phonon density of states from given force constants (18 atoms): 7 s on 4 vCPUs (Intel Xeon).", "phonopy, phonon dispersion from given force constants (18 atoms): 2 s on 4 vCPUs (Intel Xeon).", "Together these used 113 vCPU-hours."]}}